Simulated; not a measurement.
{"defect": "interstitial H", "place": "5.3 Å into the β-Ga₂O₃ from interface 2, β-Ga₂O₃(010) over amorphous SiO₂", "stack": "amorphous SiO₂ on β-Ga₂O₃(010)", "series": ["interstitial H in a stack of amorphous SiO₂ on β-Ga₂O₃(010), by its depth at interface 2, β-Ga₂O₃(010) over amorphous SiO₂"], "model": "The clean cell has 280 atoms and is 12.2 × 11.6 Å in the plane. It repeats 12 Å of β-Ga₂O₃ and 13 Å of amorphous SiO₂, with no vacuum. The periodic stack has 12 Å of β-Ga₂O₃(010), at its own lattice, and 13 Å of amorphous SiO₂, with two abrupt interfaces and no hydrogen. The glass was melted and quenched between the crystal's faces, with springs to keep the crystal whole, on the learned potential NEP89, and then annealed on the learned potential PET-MAD, while a restraint kept the layers from polarising along the normal. This one was chosen from 10 that r²SCAN relaxed, by their energies, gaps, built-in fields and odd coordinations. r²SCAN aged it by keeping whichever of 350 local disturbances lowered it, and relaxed its atoms and its period. In r²SCAN the clean stack has filled states on the interfaces' O up to 0.9 eV over the crystal's valence edge, which can take a hole from a defect. It is one model of many possible local structures.", "method": "Plane-wave PAW DFT in our DFT code, with waves that fade out about a cutoff of 510 eV and end at 561, the one k-point (¼, ¼, ¼) and 0.01 eV of Gaussian smearing. The meta-GGA r²SCAN and the screened hybrid HSE06 each relaxed all the atoms, at a fixed lattice. The learned potential PET-MAD, which knows no charge, relaxed 70 starts near this site and proposed 22 forms. Rough neutral single points, and then the relaxed states' orbitals, suggested which charges could be stable with the Fermi level between about -0.1 and 4.4 eV on HSE06's scale below. No charge past ±4 was tried, nor past ±2 in a cell that differs from the clean one only by an O atom or an added H. r²SCAN relaxed the likeliest forms, and some that were built by rule, with the charge +1, 0 or −1. In each charge that it held, it also relaxed any new form among the lowest two that another learned potential found from those forms and 32 or more distortions. That search had two rounds, whose starts and forms are counted together, repeats included. The second had more and other distortions, and handed up to twice as many forms to r²SCAN. HSE06 relaxed the lowest of them and further starts, with the charge +1 or −1. Each charge's lowest state was then solved again, in every functional, with a free spin and a search for lower electronic states. A charge counts only if it stays at the defect. Its periodic images are removed by this study's own solution of Komsa and Pasquarello's model, with a Gaussian charge and a fitted dipole between layers of calculated permittivity, lined up at the far atoms. As a check, HSE06 relaxed each state again in a cell of twice the area, without that search. A layer's band edges are calculated apart, in the same functional on a k-mesh, and lined up by the potential at its inner atoms. They are the bulk material's, and lack a thin layer's confinement, though a monolayer's are those of the lone sheet. A crystal's have r²SCAN's shift from spin–orbit coupling, which nothing else has, and a glass's lie in the tails of its bands. No energy has vibrations or temperature.", "known_errors": "Against 10 measured levels of dangling bonds at Si and SiC under SiO₂, HSE06 was 0.58 eV off on average (28% of the gap). That failed our check, as it did no better between like cases than predicting no change. On Si its +1/0 levels were on average 0.31 eV too low (28%), and its 0/−1 levels 0.13 eV too high (12%). On SiC those of a C adatom over a second-layer C, which may not be the measured centre, were 2.01 eV too high (62%). Against 46 measured levels of main-group defects in bulk crystals, placed in the middle of such stacks' channels, HSE06 gave a value for 43, and was 0.13 eV off on average (7% of the gap). That missed our marks, but beat predicting no change between like cases. Against 24 measured levels of transition metals placed likewise, HSE06 was 0.18 eV off on average (13% of the gap). That passed our check. Against 9 measured levels in insulators, which are less surely assigned, HSE06 gave a value for 7, and was 0.54 eV off on average (8% of the insulator's calculated gap), mostly too low. That missed our marks, but beat predicting no change between like cases. Against 36 measured valence offsets at insulators, HSE06 was 0.73 eV off on average (36% of their size), mostly too low. That missed our marks, but beat predicting no change between like cases. HSE06's isotropic hyperfine couplings were a median of 22% from 9 measured ones. That missed our marks, but beat predicting no change between like cases. This stack's HSE06 barrier for holes from β-Ga₂O₃ into amorphous SiO₂, as a mean over its interfaces, is 0.86 eV (86%) under the median of 3 laboratories' measurements, which span 0.8 eV. A 4×4 k-mesh moved r²SCAN's formation energies of seven defects by up to 0.03 eV (about 1%) in a stack on Si that is 12 Å wide, and a Si vacancy's by 0.18 eV (about 5%) in one of 11 Å. The search for forms had one round unless the method says two, and it can miss a lower one, above all in a glass. After one round, a harder search put some charge over 0.1 eV lower in r²SCAN in 18 of 70 random defects, by 0.55 eV on average (19% of those formation energies) and up to 1.3. After two, a third round did so in 8 of 50 others, by 0.47 eV on average (23% of those formation energies) and up to 1.0. A state with fewer than two unpaired electrons had our DFT code's light search for lower electronic states, and its standard one lowered none of 180 such states. In 139 defects, VASP's r²SCAN levels on the same structures differed by 0.02 eV on average (0.8% of the first layer's HSE06 gap).", "notes": ["In HSE06's charge −1 the H is no atom or hydride, but still a proton on an anion, and each electron beyond charge +1 lies on the stack's own atoms beside it.", "In HSE06 the valence band of amorphous SiO₂ reaches into the gap of β-Ga₂O₃, to 0.16 eV, so a level or a Fermi level under that lies in that band."], "conventions": "Edges, levels and orbitals count from each functional's own valence edge of β-Ga₂O₃, where that layer comes nearest to the defect. A formation energy has the Fermi level there, and exchanges atoms with H₂ molecules. Atoms keep their numbers in the clean stack. The near atoms' places count from the defect's centre, with z across the layers. Each is at its periodic image nearest that, so a bond may cross the cell's edge. An IAO charge is an atom's charge in our DFT code's intrinsic atomic orbitals. A distortion includes any shift of whole layers against each other, which so small a cell can exaggerate.", "band_edges_eV": {"HSE06": {"β-Ga₂O₃": {"valence": 0.0, "conduction": 4.19}, "amorphous SiO₂": {"valence": 0.16, "conduction": 7.64}}, "HISS": {"β-Ga₂O₃": {"valence": 0.0, "conduction": 5.35}, "amorphous SiO₂": {"valence": 0.16, "conduction": 8.7}}, "TASK": {"β-Ga₂O₃": {"valence": 0.0, "conduction": 4.22}, "amorphous SiO₂": {"valence": 0.11, "conduction": 8.6}}, "r²SCAN": {"β-Ga₂O₃": {"valence": 0.0, "conduction": 3.02}, "amorphous SiO₂": {"valence": 0.14, "conduction": 6.5}}, "G₀W₀ from HSE06, in the bulk crystal, on HSE06's scale, with no like correction to the defect's levels": {"known_error": "G₀W₀'s edges aren't shown to be better than the hybrids'. It has no vertex terms or vibrations, its gap of Si is 1.41 eV, or 26% over the 1.12 measured at room temperature, and a start from r²SCAN made seven crystals' gaps 6 to 15% narrower.", "β-Ga₂O₃": {"valence": -1.09, "conduction": 4.38}}}, "lowest held charges as the Fermi level rises through the gap of β-Ga₂O₃": {"HSE06": ["+1", "−1"], "HISS": ["+1", "−1"], "TASK": ["+1", "−1"], "r²SCAN": ["+1"]}, "charge_transition_levels": [{"charges": "+1/−1", "eV": {"HSE06": 4.19, "HISS": 4.91, "TASK": 3.63, "r²SCAN": 3.27}, "against β-Ga₂O₃": {"in the gap": ["HSE06", "HISS", "TASK"], "over the conduction edge": ["r²SCAN"]}, "in_HSE06": {"both_charges_can_be_the_lowest": true, "mass_weighted_distortion_angstrom_root_u": 11.1, "note": "The two charges differ in their bonds, so the distortion and any relaxation energy include that rebonding, which may have a barrier.", "from the edges of β-Ga₂O₃, eV": {"over_valence": 4.19, "under_conduction": 0.01}, "from the edges of amorphous SiO₂, eV": {"over_valence": 4.02, "under_conduction": 3.45}, "eV in a cell of twice the area": 4.21}}], "charge_states": [{"charge": "+1", "formation_energy_eV": {"HSE06": -3.01, "HISS": -3.69, "r²SCAN": -2.08}, "in_HSE06": {"net_spin_moment_mu_B": 0, "atoms": [{"atom": "H281", "bonds_angstrom": {"O74": 0.967}, "iao_charge": 0.39}], "new_bonds_angstrom": {"O74–H281": 0.97}, "largest_move_of_a_host_atom_angstrom": {"within 5 Å": 0.24, "beyond": 0.07}, "included_correction_for_periodic_images_eV": 0.08, "near_atoms_angstrom": {"H281": [0.0, 0.0, 0.0], "O74": [0.77, 0.58, 0.08], "O104": [-0.85, -1.39, -1.41], "O73": [-0.85, -1.5, 1.49], "Ga29": [2.18, -0.78, 0.08], "Ga23": [0.45, 2.04, -1.4], "Ga37": [-2.14, -0.18, 1.5], "Ga38": [0.49, 1.94, 1.71], "O107": [-1.5, 1.63, -1.43], "O67": [-1.48, 1.56, 1.54], "Ga22": [-2.16, -0.1, -1.58], "O65": [1.38, -2.44, 0.07], "Ga30": [-0.63, -2.74, 0.05], "O124": [0.75, 0.78, -2.83], "O78": [-3.12, -0.35, -0.03], "O81": [-0.01, 3.19, 0.1], "O89": [0.75, 0.68, 3.13]}}, "change of HSE06's formation energy in a cell of twice the area, eV": 0.0, "higher_forms_without_the_electronic_search": {"r²SCAN": [{"eV_higher": 0.7, "net_spin_moment_mu_B": 0, "new_bonds_angstrom": {"O107–H281": 1.0}, "broken_bonds_angstrom": {"Ga12–O107": 2.86}}]}}, {"charge": "−1", "formation_energy_eV": {"HSE06": 5.36, "HISS": 6.13, "r²SCAN": 4.46}, "in_HSE06": {"net_spin_moment_mu_B": 0, "atoms": [{"atom": "H281", "bonds_angstrom": {"O74": 0.965}, "iao_charge": 0.39}, {"atom": "Ga6", "bonds_angstrom": {"O143": 2.086, "O124": 2.178}, "bond_angles_degrees": [78.0], "iao_charge": 0.5, "iao_charge_in_the_clean_stack": 1.22}, {"atom": "O135", "bonds_angstrom": {"Ga11": 1.829, "Ga23": 1.852, "Ga12": 1.932}, "bond_angles_degrees": [106.9, 116.6, 134.9], "iao_charge": -0.78, "iao_charge_in_the_clean_stack": -0.76}, {"atom": "O278", "bonds_angstrom": {"Si163": 1.624, "Ga15": 1.801}, "bond_angles_degrees": [128.3], "iao_charge": -0.83, "iao_charge_in_the_clean_stack": -0.77}, {"atom": "Ga12", "bonds_angstrom": {"O140": 1.798, "O143": 1.842, "O135": 1.932, "O102": 1.962, "O119": 2.168}, "iao_charge": 1.13, "iao_charge_in_the_clean_stack": 1.14}, {"atom": "O107", "bonds_angstrom": {"Ga22": 1.828, "Ga32": 1.953, "Ga23": 1.977}, "bond_angles_degrees": [103.3, 125.8, 127.6], "iao_charge": -0.77, "iao_charge_in_the_clean_stack": -0.75}, {"atom": "Ga23", "bonds_angstrom": {"O135": 1.852, "O124": 1.852, "O96": 1.945, "O107": 1.977, "O81": 2.146}, "iao_charge": 1.11, "iao_charge_in_the_clean_stack": 1.12}, {"atom": "O74", "bonds_angstrom": {"H281": 0.965, "Ga29": 1.902, "Ga38": 2.052}, "bond_angles_degrees": [104.0, 114.9, 126.3], "iao_charge": -0.67, "iao_charge_in_the_clean_stack": -0.77}], "new_bonds_angstrom": {"O74–H281": 0.96}, "broken_bonds_angstrom": {"Ga6–O135": 3.21, "Ga6–O278": 2.52, "Ga12–O107": 2.58, "Ga23–O74": 2.4}, "largest_move_of_a_host_atom_angstrom": {"within 5 Å": 0.4, "beyond": 1.19}, "included_correction_for_periodic_images_eV": 0.0, "near_atoms_angstrom": {"H281": [0.01, 0.09, -0.15], "O74": [0.8, 0.55, 0.15], "O104": [-0.85, -1.4, -1.38], "Ga29": [2.16, -0.78, 0.11], "O73": [-0.86, -1.53, 1.53], "O107": [-1.43, 1.55, -1.27], "Ga38": [0.48, 1.92, 1.65], "Ga37": [-2.13, -0.19, 1.52], "Ga22": [-2.17, -0.1, -1.55], "O67": [-1.49, 1.55, 1.62], "Ga23": [0.43, 2.07, -1.67], "Ga30": [-0.62, -2.74, 0.06], "O65": [1.38, -2.46, 0.1], "O124": [0.74, 0.73, -2.91], "O78": [-3.13, -0.39, 0.01], "O81": [-0.01, 3.17, 0.12], "O89": [0.75, 0.69, 3.14], "Ga32": [-2.02, 2.91, 0.0], "O96": [2.3, 2.54, -1.4], "O135": [-0.12, 3.48, -2.75], "O143": [-1.45, 1.64, -4.17], "Ga12": [-1.96, 3.14, -3.23], "O102": [-2.46, 4.03, -1.55], "Ga6": [0.42, 1.25, -5.0], "Ga15": [3.24, 2.88, -2.93], "O119": [-4.0, 2.42, -3.26], "O278": [2.38, 2.77, -4.5], "Ga11": [0.53, 5.16, -3.1], "O140": [-2.09, 4.48, -4.42], "Si163": [2.94, 3.14, -5.98]}}, "change of HSE06's formation energy in a cell of twice the area, eV": 0.05, "higher_forms_without_the_electronic_search": {"HSE06": [{"eV_higher": 0.21, "net_spin_moment_mu_B": 0, "new_bonds_angstrom": {"Ga5–O104": 1.99, "Ga30–H281": 1.62}, "broken_bonds_angstrom": {"Ga30–O104": 3.78}}], "r²SCAN": [{"eV_higher": 0.16, "net_spin_moment_mu_B": 0, "new_bonds_angstrom": {"Ga5–O104": 1.99, "Ga30–H281": 1.62}, "broken_bonds_angstrom": {"Ga30–O104": 3.77}}, {"eV_higher": 0.46, "net_spin_moment_mu_B": 0, "new_bonds_angstrom": {"Ga22–H281": 1.7, "Ga37–H281": 1.66}}, {"eV_higher": 0.53, "net_spin_moment_mu_B": 0, "new_bonds_angstrom": {"Ga8–O234": 2.27, "O107–H281": 1.02}, "broken_bonds_angstrom": {"Ga6–O135": 3.09, "Ga6–O278": 2.47, "Ga12–O107": 2.83}}, {"eV_higher": 0.79, "net_spin_moment_mu_B": 0, "new_bonds_angstrom": {"Ga9–H281": 1.76, "Ga29–H281": 1.62}}, {"eV_higher": 1.14, "net_spin_moment_mu_B": 0, "new_bonds_angstrom": {"Ga35–H281": 1.59, "Ga37–H281": 1.62}}, {"eV_higher": 1.32, "net_spin_moment_mu_B": 0, "new_bonds_angstrom": {"Ga38–H281": 1.52, "Ga51–O133": 2.18}, "broken_bonds_angstrom": {"Ga38–O81": 2.57, "Ga38–O95": 3.02}}, {"eV_higher": 1.49, "net_spin_moment_mu_B": 0, "new_bonds_angstrom": {"Ga35–O67": 2.11, "Ga37–H281": 1.64, "Ga38–H281": 1.64}, "broken_bonds_angstrom": {"Ga38–O67": 3.16}}]}}], "charges_tried_and_not_held": {"r²SCAN": {"0": "the charge or a change of bonds went elsewhere in the stack"}}, "agreement_of_the_functionals": {"formation_energies_of_one_sign": "2 of 2"}, "run_times": ["r²SCAN relaxation in our DFT code, 24 runs (280 to 281 atoms): 73 to 1,383 s each on 16 vCPUs (AMD EPYC, AMD EPYC 9755, Intel Xeon, Intel Xeon 6975P-C).", "search of the defect's forms with the learned potential PET-MAD, 2 runs (281 atoms): 362 to 472 s each on 16 vCPUs (AMD EPYC).", "r²SCAN single point with a search for lower states in our DFT code, 4 runs (280 to 281 atoms): 136 to 236 s each on 16 vCPUs (AMD EPYC).", "r²SCAN rough single points on the proposed forms in our DFT code, 3 runs (281 atoms): 138 to 172 s each on 16 vCPUs (AMD EPYC, Intel Xeon).", "relaxations with a learned potential, and not DFT, 4 runs (281 atoms): 6 to 14 s each on one shared H100.", "HSE06 relaxation in our DFT code, 4 runs (280 to 281 atoms): 475 to 597 s each on 16 vCPUs (AMD EPYC, Intel Xeon).", "HSE06 single point with a search for lower states in our DFT code, 3 runs (280 to 281 atoms): 869 to 1,152 s each on 32 vCPUs (AMD EPYC, Intel Xeon).", "HISS single point with a search for lower states in our DFT code, 2 runs (281 atoms): 57 to 58 s each on one H100.", "HISS single point with a search for lower states in our DFT code (280 atoms): 731 s on 32 vCPUs (AMD EPYC).", "TASK single point with a search for lower states in our DFT code, 2 runs (281 atoms): 13 to 18 s each on one H100.", "TASK single point with a search for lower states in our DFT code (280 atoms): 152 s on 16 vCPUs (AMD EPYC).", "r²SCAN relaxation in our DFT code (280 atoms): 17 s on one H100.", "HSE06 relaxation in our DFT code, 3 runs (560 to 561 atoms): 33 to 56 s each on one H100."]}